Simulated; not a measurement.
{"formula": "Ba2In2Bi3", "space_group": "C2/m", "property": "electric field gradients and quadrupole couplings", "method": {"name": "r²SCAN+rVV10", "program": "dft", "known_error": "In our tests on 74 crystals, 83 quadrupole couplings of various elements lay typically 10% from the measured ones, and within 25% four times in five, though small ones can be far off."}, "notes": ["The gradients are for atoms at rest. Vzz is the tensor's principal value of largest size. A coupling is the size of eQVzz/h, for the isotope's tabulated quadrupole moment Q (Stone, IAEA, INDC(NDS)-0833, 2021, and for Bi arXiv:2503.19488). A site's number counts its element's sites in the structure's order. The gradients are calculated with harder PAW data than usual, which can change the gradients at elements other than Bi by about a tenth.", "Spin–orbit coupling is left out, which can move the gradients at and beside In and Bi. In our tests it moved some heavy elements' by next to nothing, and Bi's in Bi₂Se₃ by over half."], "caution": "Some of these results are doubtful; see the notes after them.", "values": {"sites": {"Ba1": {"Vzz_1e21_V_per_m2": 1.8, "asymmetry": 0.75, "isotope": "137Ba", "quadrupole_coupling_size_MHz": 10.2, "highest_NQR_line_MHz": 5.58}, "Ba2": {"Vzz_1e21_V_per_m2": 2.83, "asymmetry": 0.24, "isotope": "137Ba", "quadrupole_coupling_size_MHz": 16.2, "highest_NQR_line_MHz": 8.16}, "In1": {"Vzz_1e21_V_per_m2": -2.42, "asymmetry": 0.01, "isotope": "115In", "quadrupole_coupling_size_MHz": 45.2, "highest_NQR_line_MHz": 7.54}, "In2": {"Vzz_1e21_V_per_m2": null}, "Bi1": {"Vzz_1e21_V_per_m2": -23.1, "asymmetry": 0.81, "Vzz_axis": "at 62° to its shortest bond (to In)", "isotope": "209Bi", "quadrupole_coupling_size_MHz": 235, "highest_NQR_line_MHz": 37.1}, "Bi2": {"Vzz_1e21_V_per_m2": -32.0, "asymmetry": 0.76, "Vzz_axis": "towards a neighbouring In", "isotope": "209Bi", "quadrupole_coupling_size_MHz": 326, "highest_NQR_line_MHz": 51.7}, "Bi3": {"Vzz_1e21_V_per_m2": 81.5, "asymmetry": 0.38, "Vzz_axis": "at 24° to its shortest bond (to In)", "isotope": "209Bi", "quadrupole_coupling_size_MHz": 832, "highest_NQR_line_MHz": 137}}}, "structure": {"cell": {"a": 17.691, "b": 4.933, "c": 14.92, "beta": 126.54}, "sites": [["Ba", "4i", 0.099, 0, 0.3372], ["Ba", "4i", 0.1452, 0, 0.0466], ["In", "4i", 0.243, 0, 0.69], ["In", "4i", 0.4321, 0, 0.3332], ["Bi", "4i", 0.1587, 0, 0.815], ["Bi", "4i", 0.3488, 0, 0.4587], ["Bi", "4i", 0.4487, 0, 0.8647]], "relaxed_in": "r²SCAN+rVV10", "starting_structure": "a calculated one from the Alexandria database"}, "ground_state": {"method": "r²SCAN+rVV10", "program": "dft", "energy_above_hull_meV_per_atom": 20, "magnetic_order": "none"}, "notes_on_the_results": {"notes": ["In 10²¹ V/m², Vzz comes out as +0.29 (asymmetry 0.51) at In2. That isn't given as a value, since it changes much with the k-points.", "By Löwdin's projections, Bi1's p orbital along the axis of Vzz holds 1.26 electrons, and the two across it 1.16 each on average; Bi2's p orbital along the axis of Vzz holds 1.24 electrons, and the two across it 1.11 each on average; Bi3's p orbital along the axis of Vzz holds 0.96 electrons, and the two across it 1.33 each on average. These counts move charge from anions to cations, so they compare only between sites with like neighbours, and to about 0.03 electron. In our tests such counts followed large changes of a gradient, but not always those of about 10%.", "At Ba1, Ba2 and In1, a coarser mesh of k-points may change the gradient by up to a quarter, or by 0.04 × 10²¹ V/m² where it is small.", "Where the asymmetry is near 1, Vzz's sign and axis say little."]}, "run_times": {"this_property": ["r²SCAN+rVV10 single point with electric field gradients, 2 runs (14 atoms, 800 eV cutoff): 83 s (180 k-points) and 2.3 min (432 k-points) on 16 vCPUs (AMD EPYC).", "r²SCAN+rVV10 single point (14 atoms, 180 k-points): 36 s on 16 vCPUs (AMD EPYC).", "Together these used 69 vCPU-minutes."]}}